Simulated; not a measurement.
{"formula": "Bi8Te3", "space_group": "R-3m", "property": "surface energy and work function", "of": {"face": "(0 1 -1 2)", "terminations": ["Bi, with Bi at 0.33 Å and Te at 0.71 Å beneath it as cut", "Bi, with Bi at 0.32 Å and Te at 0.65 Å beneath it as cut"]}, "method": {"name": "r²SCAN+rVV10 on a slab", "program": "dft", "known_error": "In our r²SCAN tests, work functions were 0.2 eV too low on average and up to 0.7 (37 faces of 16 crystals), and five elements' mean surface energies within 21% of measurement; compounds' are untested."}, "notes": ["The surface stress is rough: in our test on one face of a metal, it went from 0.8 to 1.9 N/m with the mesh and the thickness.", "Layers, chains or molecules can stay where the learned potential left them, with forces under the limit, so the outer atoms' moves are unsure.", "The cut breaks 5.0 Bi–Te (3.08 to 3.26 Å) and 3.0 Bi–Bi (3.06 Å) bonds per nm², besides 3.0 Bi–Bi (3.58 Å) and 3.0 Bi–Te (3.61 Å) contacts, for the two new faces together.", "The slab's two sides differ, so its energy and stress are their means, and any pair of numbers is in the order of the terminations.", "The slab is bare and stoichiometric. A learned potential (PET-OMat) chose its cut and starting positions, from which r²SCAN+rVV10 relaxed it, with its middle held. A reconstruction may have been missed, and no other thickness was tried.", "The values leave out spin–orbit coupling."], "caution": "The crystal's structure or ground state is in some doubt; see the notes after the results.", "structure": {"cell": {"a": 4.474, "c": 66.72}, "sites": [["Bi", "6c", 0, 0, 0.0928], ["Bi", "6c", 0, 0, 0.1789], ["Bi", "6c", 0, 0, 0.363], ["Bi", "6c", 0, 0, 0.4506], ["Te", "3a", 0, 0, 0], ["Te", "6c", 0, 0, 0.2784]], "relaxed_in": "r²SCAN+rVV10", "starting_structure": "a calculated one, made by putting other elements into a structure from the Materials Project or the Crystallography Open Database and relaxing it with the learned potential PET-OMat", "slab": {"atoms": 33, "thickness_A": 11.5, "surface_cell": {"a": 4.47, "b": 22.39, "gamma": 90.0}}}, "values": {"mean_surface_energy_J_per_m2": 0.52, "work_function_eV": [4.28, 4.13], "mean_tensile_surface_stress_averaged_over_directions_N_per_m": 0.8, "outer_atoms_move_out_from_slab_middle_A": [{"Bi": -0.23}, {"Bi": -0.05}]}, "ground_state": {"method": "r²SCAN+rVV10", "program": "dft", "energy_above_hull_meV_per_atom": 6, "magnetic_order": "none"}, "notes_on_the_results": {"notes": ["Another cut of this face gives 0.52 J/m², as the mean of its two sides.", "The remaining notes are on the crystal's structure and ground state.", "The ground state's bands, in r²SCAN+rVV10, touch or overlap only slightly, and that functional can close a real gap."]}, "run_times": {"this_property": ["The learned potential PET-OMat, first guess at the structure, which DFT may not use (11 atoms): 15 s on 4 vCPUs (AMD EPYC).", "The learned potential PET-OMat, screening and relaxations of candidate slabs, 3 runs (at most 128 atoms): from 93 s (1 face) to 4.5 min (15 faces) on 16 vCPUs (AMD EPYC), summing to 8.8 min.", "r²SCAN+rVV10 relaxation in a fixed cell, 5 runs (cell with vacuum): from 17 s (11 atoms, 81 k-points, 5 steps) to 3.3 min (66 atoms, 10 k-points, 7 steps) on 16 vCPUs (AMD EPYC), summing to 8.7 min.", "r²SCAN+rVV10 single point, 8 runs: from 7 s (11 atoms, 169 k-points, cell with vacuum) to 2.5 min (66 atoms, 21 k-points, cell with vacuum) on 16 vCPUs (AMD EPYC), summing to 11 min.", "r²SCAN+rVV10 single point (11 atoms, 507 k-points): 41 s on 4 vCPUs (AMD EPYC 9R45).", "Together these used 7.6 vCPU-hours.", "These runs were for 5 cuts of its faces together."]}}